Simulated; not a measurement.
{"formula": "TiV2Mo", "space_group": "P4/mmm", "property": "plasma frequency and Fermi velocity", "method": {"name": "r²SCAN", "program": "The DFT code and BoltzTraP2 26.3.1", "known_error": "In our tests on 28 metals, its plasma frequencies missed the measured ones by 13% in the median and were mostly too high, most of all in the magnets Fe and FeSn, at 1.7 and 2.6 times the measured."}, "notes": ["BoltzTraP2 interpolated the bands from 744 irreducible k-points. The sums over the Fermi surface are at 300 K, without spin–orbit coupling, averaged over magnetic domains. The plasma frequency is Drude's, unscreened. All electrons are taken to have one mean free path λ, which isn't calculated. Correlations that make electrons heavier are left out.", "These are the figures of the magnetic order that is given, and can change much with that order.", "The remaining notes are on the crystal's structure and ground state.", "r²SCAN can give a metal moments that are too large, or that the real one lacks, and can choose the wrong order."], "values": {"plasma_frequency_eV": 4.95, "rms_fermi_velocity_1e5_m_per_s": 3.62, "resistivity_times_mean_free_path_1e-16_ohm_m2": 7.66, "lowest_plasma_frequency_eV": 3.88, "highest_plasma_frequency_eV": 5.4, "resistivity_times_mean_free_path_along_best_axis_1e-16_ohm_m2": 6.43, "resistivity_times_mean_free_path_along_worst_axis_1e-16_ohm_m2": 12.4}, "structure": {"cell": {"a": 3.09, "c": 6.249}, "sites": [["Ti", "1a", 0, 0, 0], ["V", "2h", 0.5, 0.5, 0.2665], ["Mo", "1b", 0, 0, 0.5]], "relaxed_in": "r²SCAN", "starting_structure": "a calculated one from the Alexandria database"}, "ground_state": {"method": "r²SCAN", "program": "dft", "energy_above_hull_meV_per_atom": 52, "magnetic_order": "antiferromagnetic"}, "notes_on_the_results": {"notes": ["The plasma frequency is 5.40 eV in the ab plane and 3.88 along c, with a root mean square of 4.95. On their own k-mesh, these sums have 1.07 states per eV and atom at the Fermi level.", "The resistivity times λ is 6.43 × 10⁻¹⁶ Ω m² in the ab plane and 12.4 along c, with a harmonic mean of 7.66.", "The remaining notes are on the crystal's structure and ground state.", "Another structure of this formula, one from Alexandria in space group P2_1/m, lies 24 meV per atom below the crystal."]}, "run_times": {"this_property": ["r²SCAN single point with band energies, 5 runs (8 atoms, 1,944 k-points, spin-polarised): from 27 s (bands at 296 k-points) to 52 s (bands at 320 k-points) on 16 vCPUs, summing to 3.2 min.", "BoltzTraP2, band interpolation and Boltzmann transport, 3 runs (8 atoms, 22 bands): from 5 s (115 irreducible k-points) to 8 s (744 irreducible k-points) on 4 vCPUs (AMD EPYC), summing to 20 s.", "Together these used 52 vCPU-minutes."]}}